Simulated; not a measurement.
{"formula": "Ti3Ru4Ga", "space_group": "Pmmm", "property": "optical response and colour of a metal", "method": {"name": "r²SCAN", "program": "dft", "known_error": "In our tests on 21 metals, its reflectance near 633 nm missed the measured one by 4 percentage points in the median, but by 19 to 28 in copper, TiN and AuAl₂, and in an earlier test by 38 in VN."}, "notes": ["The spectrum is that of independent particles, without local fields or spin–orbit coupling. The free electrons' damping isn't calculated, but taken as 0.1 eV. The transitions between bands are smeared by 0.1 eV, and their lifetimes, which would smooth peaks and dips, are left out.", "A reflectance is a flat surface's at normal incidence, and the colour is that of its mirror reflection in daylight. They and ε are means over polarisations. The film is free-standing and has that mean ε, and the sunlight is AM1.5G. The sphere is far smaller than the wavelength, and a value for a range is a mean over photon energy.", "The lowest plasmon is taken as the first energy at which ε₁ rises through zero with an ε₂ under 2, or under 5 if that zero is sharp. The strongest peak of energy loss can lie far higher. Over 8 eV ε₁ often grazes zero, so the plasmon can be many eV wide, and another zero could have counted. Its energy hasn't been tested against measurement."], "structure": {"cell": {"a": 3.068, "b": 4.282, "c": 8.616}, "sites": [["Ti", "1a", 0, 0, 0], ["Ti", "2r", 0, 0.5, 0.2573], ["Ru", "1f", 0.5, 0.5, 0], ["Ru", "1h", 0.5, 0.5, 0.5], ["Ru", "2s", 0.5, 0, 0.248], ["Ga", "1c", 0, 0, 0.5]], "relaxed_in": "r²SCAN", "starting_structure": "a calculated one from the Alexandria database"}, "values": {"unscreened_plasma_energy_of_free_electrons_eV": 4.02, "least_unscreened_plasma_energy_over_polarisations_eV": 3.25, "polarisation_of_plasmon_and_onset": "along a", "lowest_plasmon_eV": 12.74, "interband_onset_eV": null, "reflectance_percent": {"450 nm": 59, "550 nm": 58, "633 nm": 57, "650 nm": 57}, "permittivity_at_633_nm": {"ε1": 22, "ε2": 33}, "interband_ε2": {"0.5 eV": 36, "0.75 eV": 12, "1 eV": 8.9, "1.25 eV": 8.8, "1.5 eV": 20, "2 eV": 33, "3 eV": 29, "5 eV": 13}, "colour_CIELAB": {"L*": 81, "a*": 0, "b*": -1, "C*": 2}, "sunlight_absorbed_by_an_opaque_piece_percent": 45, "daylight_through_a_10_nm_film_percent": 11, "width_of_hyperbolic_range_eV": 0.01, "absorption_of_a_small_sphere_in_water_um2_per_um3": {"400 to 700 nm": 6.6, "700 to 1350 nm": 2.7}, "mean_interband_ε2_from_800_to_2500_nm": 14}, "ground_state": {"method": "r²SCAN", "program": "dft", "energy_above_hull_meV_per_atom": 14, "magnetic_order": "none"}, "notes_on_the_results": {"notes": ["The free electrons' plasma energy is 4.02 eV (4.9 along a, 3.7 along b and 3.2 along c). The plasmon is given for light polarised along a, where the crystal conducts best. That polarisation's ε₁ first rises through zero at 1.01 eV, but with an ε₂ of 7.5 that is too damped to count as a plasmon. The lowest zero that is sharp, or has little loss, is the plasmon at 12.74 eV.", "Up to 8 eV, the mean ε₂ of the transitions between bands has a local peak of 37 at 2.5 eV. For light polarised along a, the ε₂ of the transitions between bands is already over 1 at 0.3 eV, the lowest energy that is looked at, so no onset is given. A clear window, in which it stays under 1 just above the plasmon, is looked for only where the plasmon lies under 5 eV.", "At 633 nm, depending on the polarisation, it reflects 55% along a, 59% along b and 57% along c, a contrast of 3 points by the unrounded values.", "Between 0.5 and 5 eV, a small sphere of it in water absorbs with its most prominent peak at 0.99 eV, where its cross-section for each volume is 5.8 μm² per μm³ and ε is −1.8 + 8.1i for the polarisation that absorbs most. By 5 eV that cross-section has risen further, to 35. The sphere's plasmon needs ε₁ near −3.5 and a small ε₂.", "From 2.97 eV to 3.49 eV, ε₁ is negative for one polarisation and positive for another, and that is the widest of several such stretches. But to count as hyperbolic it has to be larger in size than ε₂ in both, and no such range is 0.05 eV wide. Within that stretch it comes nearest at 3.20 eV, where ε is 3.7 + 28i along a, −2.3 + 27i along b and 0.76 + 27i along c.", "The remaining notes are on the crystal's structure and ground state.", "The crystal lies 14 meV per atom above another structure of this formula, one built by analogy with a form of Ti₃Co₄Ga, in space group R-3m."]}, "run_times": {"this_property": ["r²SCAN single point with independent-particle optics (8 atoms, 512 k-points, 128 bands, k·p interpolation between the k-points): 2.4 min on 4 vCPUs (AMD EPYC)."]}}